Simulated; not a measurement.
{"material": "amorphous Zr₆₁Al₂₃Hf₁₆ oxide", "family": "amorphous high-κ oxides", "design": {"base": "Zr", "second": "Hf", "second_percent": 16, "third": "Al", "third_percent": 23, "fourth": null, "fourth_percent": 0, "nitrogen": 0}, "nominal_atomic_percent": {"Al": 7.97, "Hf": 5.55, "O": 65.34, "Zr": 21.14}, "method": "One cell of this glass, which learned potentials quenched from the melt and DFT then relaxed. One cell's values scatter about the glass's. Springs kept the hot anions from pairing. So fast a quench leaves more disorder than a real glass has, and the composition may really crystallise or unmix. VASP then calculated the cells in r²SCAN+rVV10 at one k-point, without spin. A cell counts as relaxed if no force is over 0.15 eV/Å. A learned potential proposes how the ions follow a strain or a field, and directions in which it slides are pinned. That can leave one cell's modulus a fifth too high. The moduli are Voigt's averages, an upper bound. Neighbours are counted within 1.32 times the cation's usual distance to its three nearest anions, and their means are over the cations. The mean bond length averages each kind of bond's median. The formation energy is from the elements' crystals and molecules, whose runs had their own cutoff and k-meshes, with no correction. The electrons' responses are plain r²SCAN's. The spectrum is of independent electrons on a finer mesh, with the empty bands raised by HSE06's shift. Tauc's line is fitted where α is 30,000 to 200,000 per cm, and no gap is given where it ends well below the cells' lowest transitions. The index is at 633 nm, from ε∞ in a finite field, with that spectrum's dispersion.", "check_against_measurements": {"summary": "Against measurements on dense films and bulk glasses of oxides and oxynitrides, this method's mean error, and its root-mean-square error in a change, were: density 1% low and 5% (45 cases); Young's modulus 18% low and 21% (29 cases); index 1% high and 3% (34 cases); dielectric constant κ 3% low and 37% (76 cases); Tauc gap 13% low and 23% (31 cases, and 1 with no value). Over amorphous materials of all sorts, they were 1% high and 2% for 50 bond lengths, and 1% high and 13% for 53 coordination numbers. No formation energy or thermal conductivity was compared.", "properties": {"density": {"bar": "met", "least_change_taken_as_resolved": "12%"}, "Young's modulus": {"bar": "missed, with an error in a change of 21% (23% among films), against a bar of 11% and 64% for predicting no change", "least_change_taken_as_resolved": "26%"}, "refractive index": {"bar": "missed, with an error in a change of 4.1% among films, against a bar of 3.5% and 19% for predicting no change", "least_change_taken_as_resolved": "7%"}, "dielectric constant κ": {"bar": "missed, with an error in a change of 37% (45% among films), against a bar of 15% and 90% for predicting no change", "least_change_taken_as_resolved": "57%"}, "Tauc gap": {"bar": "missed, with an error in a change of 23%, against a bar of 9% and 39% for predicting no change", "least_change_taken_as_resolved": "26%"}, "mean bond length": {"bar": "missed, with an error in a change of 2.7% among films, against a bar of 2% and 22% for predicting no change", "least_change_taken_as_resolved": "4%"}, "mean coordination number": {"bar": "missed, with an error in a change of 13% (15% among films), against a bar of 10% and 69% for predicting no change", "least_change_taken_as_resolved": "17%"}}}, "known_limit": "In the comparison with measurements, five of nine films with much La or Zr had a calculated κ of 1.6 to 1.8 times the measured one, though two of LaLuO₃ had a third too little. So a rise in κ that comes from adding either may not be real.", "atoms_in_the_cell": {"Al": 8, "Hf": 6, "O": 66, "Zr": 21}, "density_g_per_cm3": 5.763, "youngs_modulus_gpa": 150.101, "mean_coordination": 6.229, "mean_bond_length_angstrom": 2.08, "formation_energy_ev_per_atom": -3.582, "static_dielectric_constant": 18.173, "refractive_index": 2.073, "tauc_gap_ev": 5.167, "bulk_modulus_gpa": 144.394, "shear_modulus_gpa": 56.567, "electronic_dielectric_constant": 4.165, "hse06_gap_between_levels_at_gamma_ev": 4.64, "failures": [], "structure_from_the_learned_potential": {"cubic_cell_side_angstrom": 10.713, "positions_angstrom": {"Al": [[1.209, 4.212, 1.198], [9.517, 3.577, 6.515], [1.244, 1.337, 2.167], [5.263, 8.328, 4.416], [6.69, 6.15, 9.871], [9.066, 8.069, 2.855], [6.739, 2.181, 5.994], [1.314, 3.821, 4.187]], "Hf": [[8.864, 1.189, 8.208], [9.003, 5.387, 1.016], [1.387, 0.004, 9.627], [8.862, 8.85, 10.108], [6.551, 10.067, 1.824], [9.048, 0.526, 3.988]], "O": [[0.821, 5.557, 3.602], [3.78, 9.039, 3.569], [2.23, 7.436, 4.994], [1.785, 8.182, 2.256], [8.596, 5.208, 6.148], [5.433, 4.217, 2.063], [8.282, 3.665, 1.854], [10.282, 8.156, 4.253], [0.588, 10.066, 7.651], [8.013, 2.863, 7.232], [4.377, 6.704, 1.727], [1.259, 3.023, 2.579], [8.01, 2.094, 4.712], [8.503, 10.138, 5.668], [7.147, 6.339, 0.941], [5.657, 3.448, 6.776], [4.786, 6.557, 4.227], [5.682, 4.564, 10.179], [7.842, 10.283, 0.291], [7.853, 2.133, 9.755], [6.325, 8.303, 2.95], [8.532, 7.791, 6.799], [2.839, 4.696, 4.722], [5.419, 2.103, 4.62], [4.238, 5.538, 6.673], [10.487, 3.947, 5.09], [2.003, 2.403, 5.159], [2.424, 9.061, 10.636], [10.307, 7.262, 9.307], [6.85, 5.504, 8.007], [6.68, 4.684, 4.281], [10.309, 1.353, 9.671], [2.061, 0.788, 0.701], [5.063, 2.172, 9.197], [10.409, 3.436, 0.375], [2.602, 10.15, 5.604], [4.898, 0.426, 2.525], [0.024, 9.512, 10.478], [7.496, 1.263, 2.248], [7.678, 7.525, 9.249], [2.527, 6.636, 10.172], [6.194, 7.645, 5.869], [10.212, 1.025, 2.267], [5.54, 9.374, 8.297], [0.293, 5.755, 0.991], [1.826, 1.704, 8.38], [6.71, 0.77, 7.165], [10.273, 1.897, 6.903], [0.146, 6.822, 6.551], [10.177, 4.362, 8.041], [2.197, 3.922, 10.404], [3.794, 1.42, 6.538], [5.546, 9.947, 5.26], [2.244, 0.257, 3.15], [5.068, 6.854, 9.818], [8.357, 5.08, 9.872], [8.573, 6.378, 3.216], [8.689, 9.889, 8.251], [0.156, 10.603, 4.944], [5.0, 9.486, 0.533], [8.388, 9.677, 2.953], [9.447, 7.753, 1.154], [2.865, 7.811, 7.77], [2.129, 4.3, 7.509], [3.202, 10.344, 8.777], [2.679, 4.972, 1.868]], "Zr": [[8.978, 1.956, 0.778], [3.905, 5.355, 0.239], [6.163, 5.613, 6.074], [6.562, 2.981, 3.077], [3.549, 3.554, 6.28], [6.158, 6.103, 2.675], [10.062, 9.003, 6.442], [6.971, 9.259, 6.875], [4.127, 0.434, 4.503], [6.539, 3.463, 8.81], [9.975, 5.998, 4.775], [3.346, 9.844, 1.603], [2.274, 6.365, 6.732], [1.482, 0.914, 6.476], [2.918, 6.374, 3.265], [4.766, 0.621, 8.117], [9.025, 6.164, 8.096], [0.887, 7.578, 0.223], [1.577, 9.155, 4.126], [0.856, 3.304, 9.075], [3.93, 8.366, 9.36]]}}, "structure_relaxed_by_dft": {"cubic_cell_side_angstrom": 10.706, "positions_angstrom": {"Al": [[1.209, 4.211, 1.199], [9.51, 3.568, 6.51], [1.246, 1.342, 2.171], [5.253, 8.329, 4.41], [6.681, 6.147, 9.865], [9.06, 8.061, 2.851], [6.738, 2.18, 5.991], [1.319, 3.827, 4.189]], "Hf": [[8.868, 1.178, 8.195], [8.99, 5.372, 1.022], [1.38, 0.005, 9.625], [8.86, 8.847, 10.097], [6.548, 10.069, 1.824], [9.044, 0.523, 3.992]], "O": [[0.816, 5.554, 3.597], [3.769, 9.028, 3.567], [2.207, 7.447, 4.989], [1.778, 8.178, 2.25], [8.585, 5.19, 6.134], [5.414, 4.225, 2.057], [8.269, 3.648, 1.846], [10.263, 8.147, 4.249], [0.582, 10.071, 7.655], [8.014, 2.855, 7.232], [4.359, 6.717, 1.727], [1.255, 3.028, 2.583], [8.01, 2.101, 4.711], [8.504, 10.135, 5.665], [7.136, 6.325, 0.938], [5.667, 3.45, 6.766], [4.767, 6.559, 4.232], [5.674, 4.564, 10.164], [7.859, 10.299, 0.296], [7.862, 2.123, 9.744], [6.316, 8.301, 2.944], [8.513, 7.779, 6.79], [2.815, 4.726, 4.759], [5.417, 2.106, 4.62], [4.237, 5.519, 6.687], [10.491, 3.946, 5.098], [2.032, 2.397, 5.14], [2.425, 9.062, 10.626], [10.298, 7.269, 9.291], [6.844, 5.511, 8.001], [6.668, 4.694, 4.263], [10.302, 1.329, 9.664], [2.054, 0.798, 0.7], [5.091, 2.158, 9.207], [10.41, 3.42, 0.38], [2.602, 10.141, 5.598], [4.903, 0.423, 2.526], [0.029, 9.499, 10.484], [7.493, 1.255, 2.258], [7.676, 7.517, 9.255], [2.52, 6.638, 10.15], [6.19, 7.64, 5.851], [10.214, 1.014, 2.278], [5.539, 9.357, 8.294], [0.288, 5.749, 0.99], [1.825, 1.703, 8.383], [6.712, 0.767, 7.156], [10.279, 1.9, 6.897], [0.136, 6.814, 6.55], [10.161, 4.355, 8.04], [2.207, 3.935, 10.397], [3.797, 1.413, 6.546], [5.544, 9.943, 5.249], [2.254, 0.267, 3.149], [5.065, 6.855, 9.829], [8.342, 5.062, 9.866], [8.575, 6.364, 3.194], [8.691, 9.869, 8.241], [0.158, 10.601, 4.934], [5.01, 9.488, 0.532], [8.382, 9.668, 2.956], [9.425, 7.748, 1.147], [2.892, 7.801, 7.729], [2.116, 4.29, 7.511], [3.192, 10.337, 8.755], [2.68, 4.96, 1.88]], "Zr": [[8.965, 1.925, 0.776], [3.896, 5.345, 0.235], [6.159, 5.608, 6.068], [6.552, 2.989, 3.068], [3.553, 3.546, 6.286], [6.14, 6.115, 2.669], [10.05, 8.986, 6.453], [6.957, 9.252, 6.856], [4.115, 0.446, 4.503], [6.556, 3.463, 8.815], [9.956, 5.987, 4.768], [3.35, 9.845, 1.597], [2.27, 6.346, 6.706], [1.49, 0.913, 6.478], [2.906, 6.383, 3.258], [4.774, 0.61, 8.128], [9.018, 6.161, 8.095], [0.888, 7.578, 0.229], [1.564, 9.154, 4.115], [0.861, 3.312, 9.064], [3.919, 8.354, 9.339]]}}, "run_times": ["melt and quench on the learned potential PET-MAD-S 1.6 (with VASP's single points, to correct its pressure), 6 runs (98 to 101 atoms): 4,146 to 7,650 s each on 4 vCPUs (AMD EPYC, Intel Xeon).", "r²SCAN+rVV10 relaxation in VASP, 6 runs (98 to 101 atoms): 244 to 600 s each on 16 vCPUs (AMD EPYC, Intel Xeon).", "r²SCAN response to a field in VASP, 4 runs (98 to 101 atoms): 960 to 2,057 s each on 16 vCPUs (AMD EPYC, Intel Xeon).", "r²SCAN+rVV10 force constants in VASP, 4 runs (98 to 101 atoms): 568 to 1,031 s each on 16 vCPUs (AMD EPYC, Intel Xeon).", "r²SCAN+rVV10 elastic constants in VASP, 6 runs (98 to 101 atoms): 828 to 1,338 s each on 16 vCPUs (AMD EPYC, Intel Xeon).", "HSE06 levels in VASP, 4 runs (98 to 101 atoms): 306 to 355 s each on 16 vCPUs (AMD EPYC).", "r²SCAN optical spectrum in VASP, 4 runs (98 to 101 atoms): 718 to 1,359 s each on 16 vCPUs (AMD EPYC)."]}